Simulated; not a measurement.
{"series": "Wet etching of GeH(GeH₃)₂–H, with 4 further water molecules", "what_changes": "the etchant", "about": "These values are gathered from the members' own records, and the series may have further members that aren't given here. A pair of members is compared in the methods that have both. The methods disagree on it if two put it in opposite orders, each by more than any stated margin, and it's otherwise too close to tell if one is within that margin. Signs are counted likewise. A percentage is null where the mean size is within the margin. Agreement between methods doesn't show that they're right.", "quantities": [{"quantity": "the free-energy barrier at 25 °C, in kJ/mol, as the largest rise from the separate reactants, their complex or an intermediate", "methods_and_checks": ["Each cluster is a free molecule, whose name gives the bond that breaks after a dash, or as atoms 1 and 2 of its SMILES, and one step's rate isn't a film's etch rate. The functionals' values are def2-TZVPD single points by PySCF 2.15.1, in SMD water unless another continuum is named, on B3LYP-D4's structures, which a learned potential proposed, and with B3LYP-D4's vibrations. Any CCSD(T) is Psi4 1.11's DLPNO, with MP2's correction to the basis limit and ωB97M-V's solvation. The separate reactants are the cluster alone, and the etchant with its waters, each at 1 mol/L but for water, which is pure. Every method's barrier is along the path whose top is the lowest found by ωB97M-V, though it may start from a minimum beside that path, and every method's highest free energy is on that same path, which needn't be the lowest by the other methods. These calculations missed their check against measurements. ωB97M-V's barriers are 13 kJ/mol (17%) off on average for molecules in water, and order 49 of 53 clearly different pairs rightly, but its differences are about as far off as the measured ones are large. Against films' etch rates it's 27 kJ/mol (30%) off for Si, Ge and their compounds, and 44 (54%) too low for metals' oxides. It orders only 24 of 35 clear pairs of films rightly, and wrongly makes nitride faster than silica in dilute HF, and Ge slower than Si in H₂O₂.", {"for": ["OH⁻"], "about": "Water's own path also runs in such a bath, so a barrier above water's doesn't mean that this etchant slows the step."}, {"for": ["H₂O₂, as an oxidant", "HO₂⁻, as an oxidant"], "about": "In our oxidations by peroxides, ωB97M-V is on average 14 kJ/mol (about 12% of the barrier) above CCSD(T) at 100 highest saddles whose O–O is over 1.7 Å, by up to 49, but on average level with it at 292 shorter ones. So a barrier with a long O–O is probably too high, and its choice between two mechanisms with unlike O–O lengths is unreliable."}, {"for": ["H₂O₂, as an oxidant", "HO₂⁻, as an oxidant"], "about": "The products' complex is the lowest oxidised form that was found, which may lie further steps beyond the last saddle."}], "members": [{"member": "water", "note": "Direct.", "ωB97M-V": 189.9, "PBE0-D3(BJ)": 178.1, "r²SCAN-D4": 166.6, "LC-ωPBE-D3(BJ)": 189.7, "ωB97M-V in C-PCM": 205.6}, {"member": "OH⁻", "note": "Direct.", "ωB97M-V": 125.8, "PBE0-D3(BJ)": 126.3, "r²SCAN-D4": 125.7, "LC-ωPBE-D3(BJ)": 130.5, "ωB97M-V in C-PCM": 127.3}, {"member": "HF", "note": "Direct.", "ωB97M-V": 142.8, "PBE0-D3(BJ)": 138.7, "r²SCAN-D4": 125.8, "LC-ωPBE-D3(BJ)": 145.5, "ωB97M-V in C-PCM": 156.9}, {"member": "F⁻", "note": "Direct.", "ωB97M-V": 188.4, "PBE0-D3(BJ)": 177.7, "r²SCAN-D4": 166.6, "LC-ωPBE-D3(BJ)": 193.8, "ωB97M-V in C-PCM": 182.0}, {"member": "HF₂⁻", "note": "Direct.", "ωB97M-V": 141.1, "PBE0-D3(BJ)": 140.0, "r²SCAN-D4": 127.4, "LC-ωPBE-D3(BJ)": 146.5, "ωB97M-V in C-PCM": 146.6}, {"member": "H₂O₂, as an oxidant", "note": "Oxidation in one step. Its record lists a doubt.", "ωB97M-V": 157.9, "PBE0-D3(BJ)": 124.7, "r²SCAN-D4": 88.4, "LC-ωPBE-D3(BJ)": 179.3, "ωB97M-V in C-PCM": 165.5}, {"member": "HO₂⁻, as an oxidant", "note": "Oxidation in one step. Its record lists a doubt.", "ωB97M-V": 150.1, "PBE0-D3(BJ)": 119.4, "r²SCAN-D4": 85.9, "LC-ωPBE-D3(BJ)": 174.8, "ωB97M-V in C-PCM": 159.0}], "agreement": {"margin": 4.0, "all methods": {"on_each_member's_sign": {"agree": 7, "disagree": 0}, "on_each_pair's_order": {"agree": 10, "disagree": 7, "too_close_to_tell": 4}}, "PBE0-D3(BJ) against ωB97M-V": {"on_each_member's_sign": {"agree": 7, "disagree": 0}, "on_each_pair's_order": {"agree": 13, "disagree": 5, "too_close_to_tell": 3}, "mean_difference": -13.0, "mean_absolute_difference_as_percent_of_the_mean_size": 8.4, "mean_absolute_difference_in_changes_between_members_as_percent_of_their_mean_size": 55.6}, "r²SCAN-D4 against ωB97M-V": {"on_each_member's_sign": {"agree": 7, "disagree": 0}, "on_each_pair's_order": {"agree": 10, "disagree": 6, "too_close_to_tell": 5}, "mean_difference": -29.9, "mean_absolute_difference_as_percent_of_the_mean_size": 19.1, "mean_absolute_difference_in_changes_between_members_as_percent_of_their_mean_size": 104.5}, "LC-ωPBE-D3(BJ) against ωB97M-V": {"on_each_member's_sign": {"agree": 7, "disagree": 0}, "on_each_pair's_order": {"agree": 19, "disagree": 0, "too_close_to_tell": 2}, "mean_difference": 9.16, "mean_absolute_difference_as_percent_of_the_mean_size": 5.9, "mean_absolute_difference_in_changes_between_members_as_percent_of_their_mean_size": 37.4}, "ωB97M-V in C-PCM against ωB97M-V": {"on_each_member's_sign": {"agree": 7, "disagree": 0}, "on_each_pair's_order": {"agree": 18, "disagree": 0, "too_close_to_tell": 3}, "mean_difference": 6.7, "mean_absolute_difference_as_percent_of_the_mean_size": 5.4, "mean_absolute_difference_in_changes_between_members_as_percent_of_their_mean_size": 31.4}}}, {"quantity": "the path's highest free energy above the separate reactants at 25 °C, in kJ/mol", "methods_and_checks": ["Each cluster is a free molecule, whose name gives the bond that breaks after a dash, or as atoms 1 and 2 of its SMILES, and one step's rate isn't a film's etch rate. The functionals' values are def2-TZVPD single points by PySCF 2.15.1, in SMD water unless another continuum is named, on B3LYP-D4's structures, which a learned potential proposed, and with B3LYP-D4's vibrations. Any CCSD(T) is Psi4 1.11's DLPNO, with MP2's correction to the basis limit and ωB97M-V's solvation. The separate reactants are the cluster alone, and the etchant with its waters, each at 1 mol/L but for water, which is pure. Every method's barrier is along the path whose top is the lowest found by ωB97M-V, though it may start from a minimum beside that path, and every method's highest free energy is on that same path, which needn't be the lowest by the other methods. These calculations missed their check against measurements. ωB97M-V's barriers are 13 kJ/mol (17%) off on average for molecules in water, and order 49 of 53 clearly different pairs rightly, but its differences are about as far off as the measured ones are large. Against films' etch rates it's 27 kJ/mol (30%) off for Si, Ge and their compounds, and 44 (54%) too low for metals' oxides. It orders only 24 of 35 clear pairs of films rightly, and wrongly makes nitride faster than silica in dilute HF, and Ge slower than Si in H₂O₂.", {"for": ["OH⁻"], "about": "Water's own path also runs in such a bath, so a barrier above water's doesn't mean that this etchant slows the step."}, {"for": ["H₂O₂, as an oxidant", "HO₂⁻, as an oxidant"], "about": "In our oxidations by peroxides, ωB97M-V is on average 14 kJ/mol (about 12% of the barrier) above CCSD(T) at 100 highest saddles whose O–O is over 1.7 Å, by up to 49, but on average level with it at 292 shorter ones. So a barrier with a long O–O is probably too high, and its choice between two mechanisms with unlike O–O lengths is unreliable."}, {"for": ["H₂O₂, as an oxidant", "HO₂⁻, as an oxidant"], "about": "The products' complex is the lowest oxidised form that was found, which may lie further steps beyond the last saddle."}], "members": [{"member": "water", "ωB97M-V": 189.9, "PBE0-D3(BJ)": 178.1, "r²SCAN-D4": 166.6, "LC-ωPBE-D3(BJ)": 189.7, "ωB97M-V in C-PCM": 205.6}, {"member": "OH⁻", "ωB97M-V": 125.8, "PBE0-D3(BJ)": 126.3, "r²SCAN-D4": 125.7, "LC-ωPBE-D3(BJ)": 130.5, "ωB97M-V in C-PCM": 127.3}, {"member": "HF", "ωB97M-V": 142.8, "PBE0-D3(BJ)": 138.7, "r²SCAN-D4": 125.8, "LC-ωPBE-D3(BJ)": 145.5, "ωB97M-V in C-PCM": 156.9}, {"member": "F⁻", "ωB97M-V": 188.4, "PBE0-D3(BJ)": 177.7, "r²SCAN-D4": 166.6, "LC-ωPBE-D3(BJ)": 193.8, "ωB97M-V in C-PCM": 182.0}, {"member": "HF₂⁻", "ωB97M-V": 141.1, "PBE0-D3(BJ)": 140.0, "r²SCAN-D4": 127.4, "LC-ωPBE-D3(BJ)": 146.5, "ωB97M-V in C-PCM": 146.6}, {"member": "H₂O₂, as an oxidant", "ωB97M-V": 157.9, "PBE0-D3(BJ)": 124.7, "r²SCAN-D4": 88.4, "LC-ωPBE-D3(BJ)": 179.3, "ωB97M-V in C-PCM": 165.5}, {"member": "HO₂⁻, as an oxidant", "ωB97M-V": 150.1, "PBE0-D3(BJ)": 119.4, "r²SCAN-D4": 85.9, "LC-ωPBE-D3(BJ)": 174.8, "ωB97M-V in C-PCM": 159.0}], "agreement": {"margin": 4.0, "all methods": {"on_each_member's_sign": {"agree": 7, "disagree": 0}, "on_each_pair's_order": {"agree": 10, "disagree": 7, "too_close_to_tell": 4}}, "PBE0-D3(BJ) against ωB97M-V": {"on_each_member's_sign": {"agree": 7, "disagree": 0}, "on_each_pair's_order": {"agree": 13, "disagree": 5, "too_close_to_tell": 3}, "mean_difference": -13.0, "mean_absolute_difference_as_percent_of_the_mean_size": 8.4, "mean_absolute_difference_in_changes_between_members_as_percent_of_their_mean_size": 55.6}, "r²SCAN-D4 against ωB97M-V": {"on_each_member's_sign": {"agree": 7, "disagree": 0}, "on_each_pair's_order": {"agree": 10, "disagree": 6, "too_close_to_tell": 5}, "mean_difference": -29.9, "mean_absolute_difference_as_percent_of_the_mean_size": 19.1, "mean_absolute_difference_in_changes_between_members_as_percent_of_their_mean_size": 104.5}, "LC-ωPBE-D3(BJ) against ωB97M-V": {"on_each_member's_sign": {"agree": 7, "disagree": 0}, "on_each_pair's_order": {"agree": 19, "disagree": 0, "too_close_to_tell": 2}, "mean_difference": 9.16, "mean_absolute_difference_as_percent_of_the_mean_size": 5.9, "mean_absolute_difference_in_changes_between_members_as_percent_of_their_mean_size": 37.4}, "ωB97M-V in C-PCM against ωB97M-V": {"on_each_member's_sign": {"agree": 7, "disagree": 0}, "on_each_pair's_order": {"agree": 18, "disagree": 0, "too_close_to_tell": 3}, "mean_difference": 6.7, "mean_absolute_difference_as_percent_of_the_mean_size": 5.4, "mean_absolute_difference_in_changes_between_members_as_percent_of_their_mean_size": 31.4}}}, {"quantity": "the free energy of the whole reaction with the neutral reagent, between separate molecules with no explicit water at 25 °C, in kJ/mol", "methods_and_checks": ["Each cluster is a free molecule, whose name gives the bond that breaks after a dash, or as atoms 1 and 2 of its SMILES, and one step's rate isn't a film's etch rate. The functionals' values are def2-TZVPD single points by PySCF 2.15.1, in SMD water unless another continuum is named, on B3LYP-D4's structures, which a learned potential proposed, and with B3LYP-D4's vibrations. Any CCSD(T) is Psi4 1.11's DLPNO, with MP2's correction to the basis limit and ωB97M-V's solvation. The separate reactants are the cluster alone, and the etchant with its waters, each at 1 mol/L but for water, which is pure.", "Against eight measured equilibria, ωB97M-V's net reactions are 28 kJ/mol (109%) too favourable for the four in which HF replaces a borate's OH, and 6 (47%) off on average for the rest.", {"for": ["HF"], "about": "Against the NBS tables (Wagman et al., J. Phys. Chem. Ref. Data 11, Suppl. 2, 1982), ωB97M-V in SMD hydrates a lone HF 14 kJ/mol (43%) too weakly, and a water 4 kJ/mol (16%) too strongly, which by itself makes the side with HF too high."}], "members": [{"member": "water", "ωB97M-V": 6.4, "PBE0-D3(BJ)": 11.6, "r²SCAN-D4": 1.1, "LC-ωPBE-D3(BJ)": 10.6, "CCSD(T)": 9.6, "ωB97M-V in C-PCM": 5.1}, {"member": "HF", "ωB97M-V": -27.2, "PBE0-D3(BJ)": -18.7, "r²SCAN-D4": -31.8, "LC-ωPBE-D3(BJ)": -21.8, "CCSD(T)": -19.0, "ωB97M-V in C-PCM": -24.4}, {"member": "H₂O₂, as an oxidant", "ωB97M-V": -351.1, "PBE0-D3(BJ)": -346.7, "r²SCAN-D4": -348.1, "LC-ωPBE-D3(BJ)": -351.4, "CCSD(T)": -360.8, "ωB97M-V in C-PCM": -342.4}], "agreement": {"margin": 4.0, "all methods": {"on_each_member's_sign": {"agree": 2, "disagree": 0, "too_close_to_tell": 1}, "on_each_pair's_order": {"agree": 3, "disagree": 0}}, "PBE0-D3(BJ) against ωB97M-V": {"on_each_member's_sign": {"agree": 3, "disagree": 0}, "on_each_pair's_order": {"agree": 3, "disagree": 0}, "mean_difference": 6.03, "mean_absolute_difference_as_percent_of_the_mean_size": 4.7, "mean_absolute_difference_in_changes_between_members_as_percent_of_their_mean_size": 1.1}, "r²SCAN-D4 against ωB97M-V": {"on_each_member's_sign": {"agree": 2, "disagree": 0, "too_close_to_tell": 1}, "on_each_pair's_order": {"agree": 3, "disagree": 0}, "mean_difference": -2.3, "mean_absolute_difference_as_percent_of_the_mean_size": 3.4, "mean_absolute_difference_in_changes_between_members_as_percent_of_their_mean_size": 2.3}, "LC-ωPBE-D3(BJ) against ωB97M-V": {"on_each_member's_sign": {"agree": 3, "disagree": 0}, "on_each_pair's_order": {"agree": 3, "disagree": 0}, "mean_difference": 3.1, "mean_absolute_difference_as_percent_of_the_mean_size": 2.6, "mean_absolute_difference_in_changes_between_members_as_percent_of_their_mean_size": 1.6}, "CCSD(T) against ωB97M-V": {"on_each_member's_sign": {"agree": 3, "disagree": 0}, "on_each_pair's_order": {"agree": 3, "disagree": 0}, "mean_difference": 0.567, "mean_absolute_difference_as_percent_of_the_mean_size": 5.5, "mean_absolute_difference_in_changes_between_members_as_percent_of_their_mean_size": 5.0}, "ωB97M-V in C-PCM against ωB97M-V": {"on_each_member's_sign": {"agree": 3, "disagree": 0}, "on_each_pair's_order": {"agree": 3, "disagree": 0}, "mean_difference": 3.4, "mean_absolute_difference_as_percent_of_the_mean_size": 3.3, "mean_absolute_difference_in_changes_between_members_as_percent_of_their_mean_size": 2.8}}}]}